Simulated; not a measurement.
{"formula": "SrCoGe2", "space_group": "Cmcm", "property": "electric field gradients and quadrupole couplings", "method": {"name": "r²SCAN", "program": "dft", "known_error": "In our tests on 74 crystals, none a known magnet or with a U, 83 quadrupole couplings lay typically 10% from the measured ones, but small ones can be far off, and in four salts with nearly degenerate d orbitals Fe's Mössbauer splittings were mostly 1.6 to 3 times too large."}, "notes": ["The gradients are for atoms at rest. Vzz is the tensor's principal value of largest size. A coupling is the size of eQVzz/h, for the isotope's tabulated quadrupole moment Q (Stone, IAEA, INDC(NDS)-0833, 2021).", "The gradients are those of the magnetic state, whose order, uneven filling of the orbitals or slight distortion can give a site a gradient or an asymmetry that the structure's symmetry forbids. Where it makes a site's atoms differ, the largest is given. An NQR line leaves out the hyperfine field of that order, which would split it.", "The remaining notes are on the crystal's structure and ground state.", "r²SCAN puts the magnetic metals Cr, Fe and Co too low in energy beside many of their compounds, so one that has been made can seem unstable, most of all where that element is among its competing phases."], "caution": "Some of these results are doubtful; see the notes after them.", "structure": {"cell": {"a": 3.912, "b": 11.647, "c": 6.818}, "sites": [["Sr", "4c", 0, 0.0549, 0.25], ["Co", "4c", 0, 0.7828, 0.25], ["Ge", "8f", 0, 0.3279, 0.0546]], "relaxed_in": "r²SCAN", "starting_structure": "a guess, made by putting other elements into a known structure and scaling its cell"}, "values": {"sites": {"Sr": {"Vzz_1e21_V_per_m2": -5.03, "asymmetry": 0.82, "isotope": "87Sr", "quadrupole_coupling_size_MHz": 37.1, "highest_NQR_line_MHz": 5.83}, "Co": {"Vzz_1e21_V_per_m2": -2.43, "asymmetry": 0.33, "Vzz_axis": "along a", "isotope": "59Co", "quadrupole_coupling_size_MHz": 24.6, "highest_NQR_line_MHz": 5.22}, "Ge": {"Vzz_1e21_V_per_m2": 7.1, "asymmetry": 0.44, "isotope": "73Ge", "quadrupole_coupling_size_MHz": 33.6, "highest_NQR_line_MHz": 5.52}}}, "ground_state": {"method": "r²SCAN", "program": "dft", "energy_above_hull_meV_per_atom": 84, "magnetic_order": "antiferromagnetic", "kind_of_order_is_decided_in_this_method": false}, "notes_on_the_results": {"notes": ["By Löwdin's projections, Co's d orbitals hold 8.02 electrons, and dxy + dx²−y² − (dxz + dyz)/2 − dz² is 0.00, with z along the axis of Vzz. These counts move charge from anions to cations, so they compare only between sites with like neighbours, and to about 0.03 electron. A positive imbalance makes Vzz more positive, but uneven p orbitals, which aren't counted, often outweigh it.", "At Sr and Ge, a coarser mesh of k-points may change the gradient by up to a quarter, or by 0.04 × 10²¹ V/m² where it is small.", "Where the asymmetry is near 1, Vzz's sign and axis say little.", "The remaining notes are on the crystal's structure and ground state.", "The crystal's relaxation moved far from the starting structure.", "Another structure of this formula, one built by analogy with a form of SrNiGe₂, in space group Cmcm too but with its atoms arranged differently, lies 22 meV per atom below the crystal.", "The magnetic order is undecided, since the lowest states are too close to rank with confidence. Only some starts reach its moments, and DFT often gives such a metal moments that the real one lacks, so this one's may not be real."]}, "run_times": {"this_property": ["r²SCAN single point with electric field gradients, 2 runs (16 atoms, spin-polarised): 27 s (270 k-points) and 90 s (616 k-points) on 16 vCPUs.", "r²SCAN single point (16 atoms, 270 k-points, spin-polarised): 46 s on 16 vCPUs (AMD EPYC).", "Together these used 43 vCPU-minutes."]}}